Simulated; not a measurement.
{"formula": "Ca4BiSe2", "space_group": "Cmcm", "property": "band gap", "method": {"name": "HSE06, without phonons or spin–orbit coupling, but for the values that name the coupling", "program": "dft", "known_error": "We have no test on such magnets, and in our tests on 44 magnetic insulators of 3d metals HSE06 missed the measured gap by 0.7 eV on average."}, "notes": ["Whether the gap is direct is judged in the zone of the magnetic cell, which is twice as large as the crystal's primitive cell and folds its bands.", "That is with the moments along c, and is only an estimate, since a magnet's band edges may be other states in the two methods.", "The remaining notes are on the crystal's structure and ground state.", "r²SCAN+rVV10 can choose the wrong magnetic order, or give one to a crystal that really has none."], "caution": "The crystal's structure or ground state is in some doubt; see the notes after the results.", "structure": {"cell": {"a": 4.323, "b": 13.702, "c": 14.032}, "sites": [["Ca", "4a", 0, 0, 0], ["Ca", "4c", 0, 0.4394, 0.25], ["Ca", "8f", 0, 0.2687, 0.6244], ["Bi", "4c", 0, 0.1092, 0.25], ["Se", "8f", 0, 0.3662, 0.0562]], "relaxed_in": "r²SCAN+rVV10", "starting_structure": "a calculated one from the Alexandria database"}, "values": {"band_gap_eV": 0.69, "gap_type": "indirect", "least_direct_gap_eV": 0.89, "band_gap_with_spin_orbit_eV": 0.62}, "ground_state": {"method": "r²SCAN+rVV10", "program": "dft", "energy_above_hull_meV_per_atom": 76, "band_gap_eV": 0.47, "band_gap_with_spin_orbit_eV": 0.4, "magnetic_order": "antiferromagnetic"}, "notes_on_the_results": {"notes": ["The gap with spin–orbit coupling is HSE06's, less the 0.07 eV that the coupling takes from the gap in r²SCAN+rVV10 on this structure.", "The coupling changes the ground state's gap by at most a third, and on average narrows its direct gaps by under a third of the least one, so the bands are taken not to be inverted by it.", "The remaining notes are on the crystal's structure and ground state.", "Each spin is spread over several atoms or lies between them. The spin density's absolute value adds up to 0.87 μB per formula unit, and the moments within atomic spheres, without their signs, to 0.18. The state that counts as parallel spins has a net moment of 0.99 μB per formula unit.", "The ground state's band edges weren't searched for again with spin–orbit coupling, so its gap with that may be too wide.", "Another opposed order of its spins, which wasn't relaxed, may lie as low, and would have somewhat different moments and bands."]}, "run_times": {"this_property": ["HSE06 single point with band energies (28 atoms, 10 k-points, bands at 7 k-points, spin-polarised): 3.0 min on 32 vCPUs (Intel Xeon)."]}}